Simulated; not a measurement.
{"material": "amorphous Hf₀.₉Al₀.₁O₁.₁₉N₀.₅₁ on GaP", "family": "amorphous insulators on silicon, germanium and other cubic channels", "design": {"channel": "GaP", "host": "Hf", "guest": "Al", "share": 0.1, "nitrogen": 0.3}, "what": "one cell of amorphous Hf₀.₉Al₀.₁O₁.₁₉N₀.₅₁", "formula": "Al4Hf35N20O46", "method": "Quenched from the melt with the learned potential PET-MAD, which also gave the vibrations, and relaxed with its cell in r²SCAN (our DFT code). The gap with vibrations is from one snapshot, so its difference from the gap at rest is noisy. A gap is at Γ. It passes over one filled level for every 20 anions, and up to as many empty ones that are spread over fewer than ten atoms. The optical permittivity is from r²SCAN in VASP.", "check_against_measurements": {"summary": "This method failed its check, against internal photoemission from one group on 12 channels and photoemission from seven groups on silicon. Between channels, a change in the insulator's conduction edge over the channel's valence edge was 0.68 eV off (root mean square), where 0.5 was allowed and predicting no change gives 0.70. A change of insulator was 0.69 eV off for electrons, against 0.64, and 0.87 for holes, against 0.92. Without silica, both were about twice as far off as predicting no change. Against internal photoemission, the conduction edges of insulators other than silica lay 0.5 eV too low on silicon, on average, and 0.5 eV too high on germanium. Barriers for holes were 0.7 eV too high on average, and Al₂O₃'s and HfO₂'s on silicon 0.9 to 2.3 eV too high. Nine of the alloy channels weren't compared, SiGe among them. The channel's gap, which the barrier for electrons subtracts, is unchecked, as are the density, the permittivity and the bonds.", "properties": {}}, "caveats": ["By our own rule, a cell is partly crystallised if its cations' strongest Bragg peak is over half a perfect crystal's. Glassy ones have 0.15 to 0.4 of it, and some lie between.", "The hybrid's gaps of these glasses can miss those of real films by about 2 eV either way. Silica's is 9.9 eV against a measured 8.9 (Afanas'ev and Stesmans, 2000)."], "quench_ps": 13.8, "partly_crystallised": false, "density_g_cm3": 9.168, "optical_permittivity_zz": 5.033, "gap_ev": {"r2scan": 3.438, "hse06": 4.289, "dielectric_dependent_pbe0": 4.617, "dielectric_dependent_pbe0_with_vibrations": 4.468}, "cations": {"Al": {"anions_around": 4.0, "median_bond_angstrom": 1.833}, "Hf": {"anions_around": 6.286, "median_bond_angstrom": 2.133}}, "largest_force_left_ev_angstrom": 0.041, "structure_from_learned_potential": {"lattice_angstrom": [[11.015, 0.0, 0.0], [0.0, 11.015, 0.0], [0.0, 0.0, 11.015]], "sites_fractional": [["Hf", 0.1222, 0.1138, 0.8504], ["O", 0.1156, 0.2248, 0.0112], ["O", 0.0945, 0.7364, 0.9988], ["Hf", 0.3489, 0.0963, 0.5789], ["Hf", 0.4244, 0.7245, 0.1368], ["O", 0.9577, 0.8977, 0.3403], ["N", 0.5276, 0.7661, 0.5475], ["Hf", 0.1836, 0.6461, 0.3421], ["N", 0.3405, 0.3178, 0.1629], ["O", 0.3438, 0.6354, 0.9815], ["O", 0.7598, 0.6336, 0.5246], ["O", 0.5483, 0.1127, 0.6005], ["N", 0.2106, 0.7897, 0.4665], ["N", 0.927, 0.0619, 0.5272], ["Hf", 0.2729, 0.9339, 0.3551], ["Al", 0.4332, 0.5614, 0.3464], ["Hf", 0.2634, 0.4719, 0.0804], ["O", 0.6239, 0.4502, 0.6179], ["Hf", 0.684, 0.6127, 0.1768], ["Hf", 0.741, 0.2818, 0.2316], ["N", 0.1497, 0.5022, 0.9168], ["Hf", 0.0201, 0.0908, 0.3736], ["Hf", 0.6012, 0.273, 0.6776], ["Hf", 0.0923, 0.8995, 0.5899], ["O", 0.196, 0.7897, 0.7136], ["O", 0.762, 0.219, 0.0505], ["O", 0.816, 0.5859, 0.0425], ["Hf", 0.8571, 0.7365, 0.7534], ["N", 0.3246, 0.5852, 0.2233], ["N", 0.2902, 0.1477, 0.7744], ["N", 0.6101, 0.2368, 0.8576], ["O", 0.0652, 0.2598, 0.3469], ["Hf", 0.3807, 0.0028, 0.8781], ["Hf", 0.6502, 0.8236, 0.9351], ["N", 0.424, 0.6278, 0.7402], ["Hf", 0.9336, 0.2713, 0.0074], ["O", 0.5701, 0.1992, 0.1645], ["N", 0.665, 0.7824, 0.7515], ["N", 0.5444, 0.6607, 0.2907], ["Hf", 0.2583, 0.1558, 0.1144], ["Al", 0.3224, 0.32, 0.7825], ["O", 0.9096, 0.3451, 0.1704], ["Al", 0.4526, 0.5457, 0.8842], ["Hf", 0.6033, 0.634, 0.6569], ["Hf", 0.3045, 0.409, 0.522], ["Hf", 0.5163, 0.0142, 0.1487], ["O", 0.4177, 0.9691, 0.4647], ["Hf", 0.7401, 0.1064, 0.4607], ["N", 0.5851, 0.6887, 0.0441], ["N", 0.0926, 0.5091, 0.1652], ["Hf", 0.5927, 0.9288, 0.6577], ["Hf", 0.001, 0.5684, 0.0193], ["Hf", 0.4516, 0.2576, 0.3078], ["Hf", 0.5851, 0.8275, 0.3763], ["O", 0.3982, 0.9284, 0.7], ["O", 0.2167, 0.4105, 0.6886], ["O", 0.6021, 0.4784, 0.9165], ["O", 0.6293, 0.2395, 0.3811], ["O", 0.0466, 0.9965, 0.7398], ["N", 0.1831, 0.0354, 0.4921], ["O", 0.9593, 0.4638, 0.6027], ["O", 0.4398, 0.8692, 0.255], ["O", 0.9949, 0.6252, 0.3634], ["N", 0.3814, 0.394, 0.9212], ["O", 0.4196, 0.1303, 0.0108], ["N", 0.7752, 0.2546, 0.5981], ["O", 0.7006, 0.9275, 0.5016], ["O", 0.333, 0.2339, 0.4546], ["Hf", 0.0405, 0.4396, 0.7609], ["N", 0.211, 0.9942, 0.9733], ["O", 0.9043, 0.1283, 0.8888], ["Hf", 0.8999, 0.1392, 0.6849], ["O", 0.8299, 0.809, 0.9141], ["O", 0.3748, 0.0889, 0.2505], ["O", 0.1667, 0.4673, 0.4147], ["O", 0.0399, 0.2534, 0.7487], ["O", 0.4543, 0.4163, 0.3988], ["O", 0.57, 0.9811, 0.852], ["O", 0.4215, 0.3198, 0.6543], ["O", 0.2069, 0.8015, 0.22], ["O", 0.9431, 0.9576, 0.0926], ["O", 0.8212, 0.4165, 0.3641], ["O", 0.0115, 0.6374, 0.7951], ["Hf", 0.8765, 0.7457, 0.4215], ["Hf", 0.8154, 0.9474, 0.2174], ["O", 0.7545, 0.0337, 0.732], ["N", 0.9091, 0.4197, 0.9066], ["O", 0.6345, 0.4257, 0.1585], ["N", 0.757, 0.7698, 0.2777], ["Hf", 0.1078, 0.8975, 0.0954], ["O", 0.6348, 0.9905, 0.2882], ["Hf", 0.0086, 0.4234, 0.3119], ["Hf", 0.3506, 0.7461, 0.605], ["Hf", 0.194, 0.6733, 0.8592], ["Al", 0.7615, 0.504, 0.909], ["N", 0.8383, 0.1203, 0.2995], ["O", 0.4432, 0.8875, 0.0226], ["O", 0.9361, 0.8008, 0.5944], ["O", 0.7707, 0.5752, 0.7655], ["Hf", 0.7189, 0.0967, 0.9075], ["O", 0.1517, 0.0374, 0.2271], ["O", 0.686, 0.9734, 0.0553], ["Hf", 0.5317, 0.3175, 0.0105], ["Hf", 0.7954, 0.4425, 0.5414], ["O", 0.3441, 0.5947, 0.482]]}, "structure_after_r2scan": {"lattice_angstrom": [[11.019, 0.18, -0.034], [0.18, 11.127, -0.017], [-0.034, -0.017, 10.892]], "sites_fractional": [["Hf", 0.1264, 0.1188, 0.8458], ["O", 0.1158, 0.2275, 0.0088], ["O", 0.101, 0.7401, 0.9916], ["Hf", 0.3443, 0.0913, 0.5773], ["Hf", 0.4231, 0.724, 0.1367], ["O", 0.9547, 0.8905, 0.3456], ["N", 0.5266, 0.7651, 0.5513], ["Hf", 0.1823, 0.645, 0.3381], ["N", 0.3291, 0.3151, 0.1704], ["O", 0.3451, 0.6342, 0.9813], ["O", 0.7594, 0.6352, 0.5315], ["O", 0.5455, 0.1125, 0.5988], ["N", 0.2084, 0.7925, 0.4591], ["N", 0.9285, 0.0542, 0.5265], ["Hf", 0.2737, 0.9334, 0.3501], ["Al", 0.4337, 0.5594, 0.3485], ["Hf", 0.2625, 0.4705, 0.0825], ["O", 0.6254, 0.4506, 0.6191], ["Hf", 0.6842, 0.6086, 0.1843], ["Hf", 0.7422, 0.2822, 0.2336], ["N", 0.1502, 0.5042, 0.9155], ["Hf", 0.0207, 0.0993, 0.373], ["Hf", 0.6003, 0.2716, 0.673], ["Hf", 0.0824, 0.9041, 0.5815], ["O", 0.1909, 0.7892, 0.7082], ["O", 0.7585, 0.2276, 0.0464], ["O", 0.8161, 0.5822, 0.0492], ["Hf", 0.8542, 0.7318, 0.7519], ["N", 0.3257, 0.5834, 0.2223], ["N", 0.2943, 0.1528, 0.7724], ["N", 0.6108, 0.2315, 0.8531], ["O", 0.0495, 0.2681, 0.3779], ["Hf", 0.386, 0.0048, 0.8779], ["Hf", 0.65, 0.8218, 0.9407], ["N", 0.4169, 0.6294, 0.7408], ["Hf", 0.9326, 0.2738, 0.0068], ["O", 0.5705, 0.1988, 0.1659], ["N", 0.6613, 0.7815, 0.7558], ["N", 0.5414, 0.6599, 0.2955], ["Hf", 0.2591, 0.1562, 0.1129], ["Al", 0.3253, 0.3226, 0.7839], ["O", 0.9176, 0.3326, 0.1777], ["Al", 0.4516, 0.5425, 0.8841], ["Hf", 0.5999, 0.6326, 0.6619], ["Hf", 0.3038, 0.4103, 0.5221], ["Hf", 0.5197, 0.0149, 0.1506], ["O", 0.4183, 0.9622, 0.4638], ["Hf", 0.7392, 0.0995, 0.4598], ["N", 0.5866, 0.6874, 0.0485], ["N", 0.089, 0.5157, 0.1649], ["Hf", 0.591, 0.9265, 0.6574], ["Hf", 0.0015, 0.5778, 0.0142], ["Hf", 0.4493, 0.256, 0.3095], ["Hf", 0.5826, 0.8258, 0.3786], ["O", 0.3958, 0.9304, 0.6994], ["O", 0.2138, 0.4091, 0.6883], ["O", 0.6039, 0.4764, 0.9146], ["O", 0.6314, 0.2394, 0.3827], ["O", 0.0538, 0.0019, 0.7351], ["N", 0.1836, 0.0362, 0.4882], ["O", 0.9571, 0.4616, 0.5966], ["O", 0.4433, 0.8707, 0.2512], ["O", 0.9932, 0.6238, 0.3659], ["N", 0.3849, 0.3935, 0.9254], ["O", 0.4218, 0.1307, 0.0118], ["N", 0.7757, 0.2537, 0.5921], ["O", 0.7016, 0.9213, 0.5045], ["O", 0.3336, 0.2347, 0.4602], ["Hf", 0.039, 0.4402, 0.7589], ["N", 0.2165, 0.9983, 0.9715], ["O", 0.9069, 0.1295, 0.8888], ["Hf", 0.9005, 0.1405, 0.6836], ["O", 0.8313, 0.7984, 0.9182], ["O", 0.3751, 0.0894, 0.2521], ["O", 0.168, 0.469, 0.4095], ["O", 0.0368, 0.2556, 0.7472], ["O", 0.4524, 0.4142, 0.3983], ["O", 0.5746, 0.9828, 0.8504], ["O", 0.4256, 0.3343, 0.6585], ["O", 0.215, 0.8036, 0.2116], ["O", 0.9439, 0.9499, 0.0922], ["O", 0.8136, 0.4294, 0.3572], ["O", 0.0124, 0.6355, 0.7892], ["Hf", 0.8729, 0.7431, 0.4257], ["Hf", 0.8186, 0.9415, 0.2198], ["O", 0.7581, 0.0354, 0.7294], ["N", 0.9123, 0.4231, 0.9088], ["O", 0.6324, 0.4241, 0.1597], ["N", 0.7534, 0.7683, 0.2794], ["Hf", 0.1126, 0.8989, 0.0874], ["O", 0.636, 0.9903, 0.294], ["Hf", 0.0053, 0.4302, 0.3152], ["Hf", 0.3462, 0.7502, 0.6013], ["Hf", 0.2002, 0.6698, 0.8519], ["Al", 0.7616, 0.5056, 0.9128], ["N", 0.838, 0.1163, 0.2976], ["O", 0.4521, 0.8877, 0.0194], ["O", 0.9339, 0.8007, 0.5972], ["O", 0.7705, 0.5739, 0.7679], ["Hf", 0.7238, 0.0936, 0.9063], ["O", 0.149, 0.0408, 0.2246], ["O", 0.6895, 0.9744, 0.0569], ["Hf", 0.5411, 0.3151, 0.0073], ["Hf", 0.7924, 0.441, 0.5395], ["O", 0.3406, 0.5953, 0.4823]]}, "run_times": ["r²SCAN and HSE06 on the channel's crystal in our DFT code (8 atoms): 15 s on 16 vCPUs (AMD EPYC).", "melt, quench and vibrations of the glass with PET-MAD, 6 runs (105 atoms): 884 to 3,028 s each on 4 vCPUs (AMD EPYC, Intel Xeon).", "r²SCAN relaxation of the glass in our DFT code, 6 runs (105 atoms): 165 to 512 s each on 16 vCPUs (AMD EPYC, Intel Xeon).", "levels of the glass in our DFT code, once with HSE06 and twice with dielectric-dependent PBE0, 6 runs (105 atoms): 536 to 952 s each on 16 vCPUs (AMD EPYC, Intel Xeon).", "melt and quench of the insulator on the channel with PET-MAD, 10 runs (225 atoms): 927 to 1,206 s each on 16 vCPUs (AMD EPYC).", "r²SCAN relaxation of the stack in our DFT code, 10 runs (225 atoms): 258 to 734 s each on 16 vCPUs (AMD EPYC, Intel Xeon)."]}